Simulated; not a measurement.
{"formula": "Sr2InSn4", "space_group": "P2_1/m", "property": "relaxed structure and formation energy", "method": {"name": "r²SCAN", "program": "dft", "known_error": "On alloys and other crystals with few anions or none in our tests, it missed measured formation enthalpies by 0.05 eV per atom and volumes by 1.5% on average. Its competing phases and elements may have used any of our builds. Put on one zero, their energies agreed within 0.13 meV per atom in nine of ten, but about one magnetic run in fifty ended in another state."}, "notes": ["The values with spin–orbit coupling rest on a further run, with no atom moved. All the others leave it out.", "The hull is built from a list of measured and predicted phases of these elements, in the same method. Most of those were relaxed by a learned potential and then loosely by DFT, which in a few left the potential's cell as it was.", "The states at the Fermi level are averaged over about 0.1 eV.", "A label such as Sr1 counts that element's sites, in the structure's order.", "The formation energy is relative to fcc Sr (ferromagnetic in r²SCAN, unlike the real metal; the moments lower that metal by about 8 meV per Sr atom), tetragonal In and grey Sn.", "Our list of phases has no other structure of this formula, so none was compared.", "r²SCAN puts grey tin, the reference for Sn, about 0.1 eV per atom too far below white tin, the metal (against the real difference in Mehl et al., arXiv:2010.07168). So a metal's formation energy can be about 0.1 eV too high for each Sn atom, as our fit to measured intermetallics also finds, with a wide scatter. That changes its energy above the hull only where elemental Sn is a competing phase."], "values": {"formation_energy_eV_per_atom": -0.447, "energy_above_hull_meV_per_atom": 83, "cohesive_energy_eV_per_atom": 3.17, "band_gap_eV": 0.0, "states_at_fermi_level_per_eV_per_atom": 0.39, "unenhanced_sommerfeld_coefficient_mJ_per_K2_per_mol_of_atoms": 0.92, "density_g_per_cm3": 5.87, "volume_Å3_per_atom": 30.93, "magnetic_order": "none", "formation_energy_with_spin_orbit_eV_per_atom": -0.448, "band_gap_with_spin_orbit_eV": 0.0, "states_at_fermi_level_with_spin_orbit_per_eV_per_atom": 0.39, "dimensions_of_bonding": 3, "is_polar": false, "nearest_neighbours_Å": {"In–Sn": 2.99, "Sn–Sn": 2.99, "Sr–Sn": 3.31}, "neighbours": {"Sr1": "11 Sn at 3.39 to 3.87 Å", "Sr2": "8 Sn at 3.31 to 3.78 Å and 4 In (1 at 3.50, 1 at 3.65 and 2 at 3.94 Å) [1 more Sn at 4.07 Å]", "In": "4 Sn (1 at 2.99 and 3 at 3.01 Å) and 4 Sr (1 at 3.50, 1 at 3.65 and 2 at 3.94 Å)", "Sn1": "2 Sn at 3.00 Å, 1 In at 3.01 Å and 5 Sr at 3.31 to 3.61 Å", "Sn2": "1 In at 2.99 Å, 4 Sn (2 at 2.99 and 2 at 3.53 Å) and 4 Sr (1 at 3.55, 2 at 3.57 and 1 at 3.87 Å) [1 more Sr at 4.07 Å]", "Sn3": "5 Sn (3 at 2.99 to 3.13 and 2 at 3.53 to 3.64 Å), 1 In at 3.01 Å and 5 Sr at 3.57 to 3.80 Å"}, "lowest_mixture_of_other_formulas": [{"formula": "SrSn2", "space_group": "P6_3mc", "share_of_atoms": 0.429, "formation_energy_eV_per_atom": -0.604, "structure_is_by_analogy": true}, {"formula": "SrInSn", "space_group": "P6_3/mmc", "share_of_atoms": 0.429, "formation_energy_eV_per_atom": -0.633, "structure_is_by_analogy": true}, {"formula": "Sn", "share_of_atoms": 0.143}], "energy_above_that_mixture_meV_per_atom": 83}, "structure": {"cell": {"a": 6.249, "b": 6.772, "c": 10.512, "beta": 103.22}, "sites": [["Sr", "2e", 0.1132, 0.25, 0.4124], ["Sr", "2e", 0.704, 0.25, 0.992], ["In", "2e", 0.1245, 0.25, 0.8217], ["Sn", "2e", 0.2415, 0.25, 0.1155], ["Sn", "2e", 0.7182, 0.25, 0.6068], ["Sn", "4f", 0.4086, 0.5188, 0.7022]], "relaxed_in": "r²SCAN", "before_relaxation": {"source": "a calculated one from the Alexandria database", "space_group": "P2_1/m", "cell": {"a": 6.354, "b": 6.666, "c": 10.591, "beta": 103.13}, "sites": [["Sr", "2e", 0.1116, 0.25, 0.4055], ["Sr", "2e", 0.7033, 0.25, 0.998], ["In", "2e", 0.1029, 0.25, 0.8163], ["Sn", "2e", 0.2396, 0.25, 0.1125], ["Sn", "2e", 0.709, 0.25, 0.5865], ["Sn", "4f", 0.4096, 0.5129, 0.7006]]}}, "notes_on_the_results": {"notes": ["DFT reaches this structure both by itself and after a learned potential has taken the relaxation's first steps. No distortion of lower symmetry was looked for, except any that an order of spins or orbitals brings, so the crystal may be unstable against one.", "No moments survive from a start with parallel spins."]}, "run_times": {"relaxation_and_ground_state": ["The learned potential PET-MAD, first guess at the structure, which DFT may not use (14 atoms): 14 s on 4 vCPUs (AMD EPYC).", "r²SCAN single point, 3 runs (14 atoms): from 17 s (80 k-points, light settings) to 24 s (24 k-points, spin-polarised) on 4 vCPUs (AMD EPYC), summing to 63 s.", "r²SCAN single point, 2 runs (14 atoms): 9 s (80 k-points, spin-polarised, light settings) and 25 s (216 k-points) on 16 vCPUs.", "r²SCAN relaxation, 2 runs (14 atoms): 13 s (36 k-points, 7 steps) and 55 s (90 k-points, 11 steps) on 16 vCPUs (AMD EPYC).", "r²SCAN single point with band energies (14 atoms, 112 k-points, bands at 180 k-points): 19 s on 16 vCPUs (AMD EPYC).", "r²SCAN single point with density of states (14 atoms, 60 k-points, 480-point k-mesh for the density of states): 15 s on 16 vCPUs (AMD EPYC).", "r²SCAN+SOC single point with density of states (14 atoms, 60 k-points, 480-point k-mesh for the density of states): 77 s on 16 vCPUs (AMD EPYC).", "Together these used 62 vCPU-minutes."]}}